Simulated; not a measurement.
{"series": "Ions by the loss of CO from Ru(acac)ₙ(CO)2, in the gas", "what_changes": "the number of acac ligands, n", "about": "These values are gathered from the members' own records, and the series may have further members that aren't given here. A pair of members is compared in the methods that have both. The methods disagree on it if two put it in opposite orders, each by more than any stated margin, and it's otherwise too close to tell if one is within that margin. Signs are counted likewise. A percentage is null where the mean size is within the margin. Agreement between methods doesn't show that they're right.", "quantities": [{"quantity": "the threshold at 0 K of dissociative ionisation, in eV", "methods_and_checks": ["A threshold is the least energy that an electron has to bring for the parts at rest, with no barrier or resonance calculated, and a negative one means that the step gives out energy. Single points in PySCF, in a triple-zeta basis with diffuse functions (quadruple zeta for CCSD(T)), on ωB97X-D3(BJ) structures, with a shared spin–orbit shift and, unless the value is vertical, zero-point energy. A member may never have been made. Each ion has the lowest form that any start reached. Other isomers weren't searched for, and may lie lower. The check that follows covers only the members that are marked as within it. On 16 measured thresholds of dissociative ionisation (of halomethanes, three hydrides and three carbonyls), ωB97M-V is off by a mean of 0.25 eV (2.1%), which passes the limit of 3% that was set beforehand, as do its trends."], "members": [{"member": "e⁻ + Ru(CO)2 → Ru(CO)⁺ + CO + 2 e⁻", "note": "ωB97M-V is 0.51 eV from CCSD(T) for this value, so the main value is unsure. CCSD(T) is unsure, since its triples move it by 0.88 eV for this value.", "ωB97M-V": 8.92, "PBE0-D3(BJ)": 9.44, "r²SCAN-D4": 9.86, "B2GP-PLYP-D3(BJ)": 9.77, "CCSD(T)": 9.43}, {"member": "e⁻ + Ru(acac)(CO)2 → Ru(acac)(CO)⁺ + CO + 2 e⁻", "note": "ωB97M-V lies 0.35 eV outside the other functionals' range for this value, so the main value is unsure. In smaller compounds of transition metals where it did so, CCSD(T) usually lay towards the others.", "ωB97M-V": 9.22, "PBE0-D3(BJ)": 9.57, "r²SCAN-D4": 9.7, "B2GP-PLYP-D3(BJ)": 9.74}, {"member": "e⁻ + Ru(acac)2(CO)2 → Ru(acac)2(CO)⁺ + CO + 2 e⁻", "ωB97M-V": 8.56, "PBE0-D3(BJ)": 8.55, "r²SCAN-D4": 8.63, "B2GP-PLYP-D3(BJ)": 8.78}], "agreement": {"margin": 0.05, "all methods": {"on_each_member's_sign": {"agree": 3, "disagree": 0}, "on_each_pair's_order": {"agree": 2, "disagree": 1}}, "PBE0-D3(BJ) against ωB97M-V": {"on_each_member's_sign": {"agree": 3, "disagree": 0}, "on_each_pair's_order": {"agree": 3, "disagree": 0}, "mean_difference": 0.287, "mean_absolute_difference_as_percent_of_the_mean_size": 3.3, "mean_absolute_difference_in_changes_between_members_as_percent_of_their_mean_size": 80.3}, "r²SCAN-D4 against ωB97M-V": {"on_each_member's_sign": {"agree": 3, "disagree": 0}, "on_each_pair's_order": {"agree": 2, "disagree": 1}, "mean_difference": 0.497, "mean_absolute_difference_as_percent_of_the_mean_size": 5.6, "mean_absolute_difference_in_changes_between_members_as_percent_of_their_mean_size": 131.8}, "B2GP-PLYP-D3(BJ) against ωB97M-V": {"on_each_member's_sign": {"agree": 3, "disagree": 0}, "on_each_pair's_order": {"agree": 2, "disagree": 0, "too_close_to_tell": 1}, "mean_difference": 0.53, "mean_absolute_difference_as_percent_of_the_mean_size": 6.0, "mean_absolute_difference_in_changes_between_members_as_percent_of_their_mean_size": 95.5}}}, {"quantity": "the threshold at 0 K of dissociative attachment, with the electron on what remains, in eV", "methods_and_checks": ["A threshold is the least energy that an electron has to bring for the parts at rest, with no barrier or resonance calculated, and a negative one means that the step gives out energy. Single points in PySCF, in a triple-zeta basis with diffuse functions (quadruple zeta for CCSD(T)), on ωB97X-D3(BJ) structures, with a shared spin–orbit shift and, unless the value is vertical, zero-point energy. A member may never have been made. Each ion has the lowest form that any start reached. Other isomers weren't searched for, and may lie lower. Thresholds of attachment aren't checked against measurements."], "members": [{"member": "e⁻ + Ru(CO)2 → Ru(CO)⁻ + CO", "note": "In the reference determinant of CCSD(T), Ru(CO)⁻ is a mixture of spins (⟨S²⟩ is 1.14, against 0.75 for a pure doublet), which makes CCSD(T) and B2GP-PLYP-D3(BJ) less sure.", "ωB97M-V": 0.61, "PBE0-D3(BJ)": 0.82, "r²SCAN-D4": 0.86, "B2GP-PLYP-D3(BJ)": 1.01, "CCSD(T)": 0.57}, {"member": "e⁻ + Ru(acac)(CO)2 → Ru(acac)(CO)⁻ + CO", "note": "The singlet of Ru(acac)(CO)⁻ lies too close to its triplet to be sure of its spin.", "ωB97M-V": 1.0, "PBE0-D3(BJ)": 1.27, "r²SCAN-D4": 1.31, "B2GP-PLYP-D3(BJ)": 1.09}, {"member": "e⁻ + Ru(acac)2(CO)2 → Ru(acac)2(CO)⁻ + CO", "ωB97M-V": 0.53, "PBE0-D3(BJ)": 0.73, "r²SCAN-D4": 0.86, "B2GP-PLYP-D3(BJ)": 0.61}], "agreement": {"margin": 0.05, "all methods": {"on_each_member's_sign": {"agree": 3, "disagree": 0}, "on_each_pair's_order": {"agree": 2, "disagree": 0, "too_close_to_tell": 1}}, "PBE0-D3(BJ) against ωB97M-V": {"on_each_member's_sign": {"agree": 3, "disagree": 0}, "on_each_pair's_order": {"agree": 3, "disagree": 0}, "mean_difference": 0.227, "mean_absolute_difference_as_percent_of_the_mean_size": 31.8, "mean_absolute_difference_in_changes_between_members_as_percent_of_their_mean_size": 14.9}, "r²SCAN-D4 against ωB97M-V": {"on_each_member's_sign": {"agree": 3, "disagree": 0}, "on_each_pair's_order": {"agree": 2, "disagree": 0, "too_close_to_tell": 1}, "mean_difference": 0.297, "mean_absolute_difference_as_percent_of_the_mean_size": 41.6, "mean_absolute_difference_in_changes_between_members_as_percent_of_their_mean_size": 17.0}, "B2GP-PLYP-D3(BJ) against ωB97M-V": {"on_each_member's_sign": {"agree": 3, "disagree": 0}, "on_each_pair's_order": {"agree": 3, "disagree": 0}, "mean_difference": 0.19, "mean_absolute_difference_as_percent_of_the_mean_size": 26.6, "mean_absolute_difference_in_changes_between_members_as_percent_of_their_mean_size": 68.1}}}]}